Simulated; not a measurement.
{"formula": "HfO2", "space_group": "Pca2_1", "property": "a dopant's or impurity's charge states, levels and formation energy", "of": {"defect": "interstitial Ti"}, "series": ["Guests between the atoms in HfO2 (Pca2_1)", "Ti between the atoms in different crystals"], "results": {"r²SCAN": {"method": {"name": "r²SCAN supercell at one k-point, searched from several starting structures in PBEsol, corrected for its size, and set against HSE06's band edges, with the energies of the states that are stable or nearly so from a larger supercell of 192 atoms", "program": "VASP 6.6.1 for the supercells and the alignment of the band edges, and our DFT code for the host's permittivities, gap in HSE06 and competing phases, with our own scripts for the search, the relaxations and the size correction", "known_error": "As it's run here, against 10 measured levels of interstitials (all in Si or Ge), this method was 0.08 eV off on average, or 7% of the gap (18% at worst), where guessing mid-gap is 27% off. Any that it didn't find in the gap (2) count as at its edge. That passed our mark. The tests of the method as it's run here weren't blind: the calculation, and our rules for which values count, were refined after results on those cases had been seen, though nothing was fitted to them. Formation energies were checked only for 8 interstitial 3d metals in Si, and were 0.43 eV (16%) from measured ones on average, and mostly too low.", "formation_energies": "They are VASP's, all raised by 0.11 eV, which is our DFT code's difference from it on single points at a charge of +3, each with its own elements. That is because VASP's PAW files here are lighter. At a charge of +2 the shifted energy still lies about 0.10 eV above our DFT code's."}, "values": {"host_band_gap_in_HSE06_eV": 6.08, "stable_charges": [4, 3, 2, 1, 0, -2], "transition_levels": [{"charges": "+4/+3", "above_valence_band_eV": 2.71, "below_conduction_band_eV": 3.37}, {"charges": "+3/+2", "above_valence_band_eV": 3.29, "below_conduction_band_eV": 2.8}, {"charges": "+2/+1", "above_valence_band_eV": 4.21, "below_conduction_band_eV": 1.87}, {"charges": "+1/0", "above_valence_band_eV": 4.43, "below_conduction_band_eV": 1.65}, {"charges": "0/-2", "above_valence_band_eV": 5.38, "below_conduction_band_eV": 0.7}], "formation_energy_with_fermi_level_at_valence_band_top_eV": {"+4": -9.81, "+3": -7.1, "+2": -3.82, "+1": 0.4, "0": 4.82, "-1": 10.34, "-2": 15.59}, "formation_energy_with_fermi_level_in_mid_gap_eV": 2.02, "growth_for_these_energies": {"favours_the_defect": "most", "chemical_potentials_from_elements_at_0_K_eV": {"Ti": -0.22}, "in_equilibrium_with": ["solid HfTi₂O (structure by analogy)", "solid Ti₂O from the Materials Project"]}, "unpaired_electrons": {"+4": 0, "+3": 1, "+2": 2, "+1": 1, "0": 0, "-2": 0}, "capture_of_a_carrier": {"charge_before": 2, "captures": "hole", "zero_phonon_line_eV": 3.29, "relaxation_energy_eV": 1.01, "mean_phonon_energy_meV": 56, "huang_rhys_factor": null, "classical_barrier_to_nonradiative_capture_eV": 1.28, "emission_peak_if_radiative_eV": 2.28, "emission_width_at_300_K_eV": 0.63}}, "bader_charges": {"method": "Bader's partition of r²SCAN's density in our DFT code, on VASP's structures and spins, in units of e. They are usually much smaller than formal charges.", "by_the_cell's_charge": {"+4": {"guest": 2.25, "nearest_neighbours": [{"element": "O", "count": 6, "mean_charge": -1.31, "in_the_perfect_crystal": -1.37}]}, "+3": {"guest": 1.95, "nearest_neighbours": [{"element": "O", "count": 6, "mean_charge": -1.34, "in_the_perfect_crystal": -1.37}]}, "+2": {"guest": 1.62, "nearest_neighbours": [{"element": "O", "count": 6, "mean_charge": -1.37, "in_the_perfect_crystal": -1.37}]}, "+1": {"guest": 1.38, "nearest_neighbours": [{"element": "O", "count": 6, "mean_charge": -1.38, "in_the_perfect_crystal": -1.37}]}, "0": {"guest": 1.13, "nearest_neighbours": [{"element": "O", "count": 7, "mean_charge": -1.38, "in_the_perfect_crystal": -1.37}]}, "−2": {"guest": 0.92, "nearest_neighbours": [{"element": "O", "count": 6, "mean_charge": -1.39, "in_the_perfect_crystal": -1.37}]}}}, "second_code": {"method": "Our DFT code repeated the stable states in r²SCAN as single points on VASP's structures and spins, with its own PAW files and its own energies of the elements. It then searched each for a lower electronic state, with the spin free and the atoms held. The structures, the band edges, any change in a larger supercell and any hydrogen-like estimate are taken from the first calculation, so those aren't checked.", "levels_above_valence_band": {"(+4/+3)": {"VASP_eV": 2.71, "dft_eV": 2.76, "difference_as_percent_of_the_gap": 0.8}, "(+3/+2)": {"VASP_eV": 3.29, "dft_eV": 3.18, "difference_as_percent_of_the_gap": -1.7}, "(+2/+1)": {"VASP_eV": 4.21, "dft_eV": 4.22, "difference_as_percent_of_the_gap": 0.2}, "(+1/0)": {"VASP_eV": 4.43, "dft_eV": 4.46, "difference_as_percent_of_the_gap": 0.4}, "(0/−2)": {"VASP_eV": 5.38, "dft_eV": 5.38, "difference_as_percent_of_the_gap": -0.1}}, "formation_energy_from_the_elements_in_mid_gap": {"VASP_eV": 1.69, "dft_eV": 1.8, "difference_as_percent": 6.4}, "search_by_charge": {"+4": "It found no state more than 0.05 eV lower.", "+3": "It found no state more than 0.05 eV lower.", "+2": "It found no state more than 0.05 eV lower.", "+1": "It found no state more than 0.05 eV lower.", "0": "It found no state more than 0.05 eV lower.", "−2": "It found no state more than 0.05 eV lower."}}, "g0w0": {"method": "Our DFT code ran G₀W₀ from r²SCAN, without spin–orbit coupling, on the host's own cell, with a k-mesh of 3×3×3, and on the defect's closed shells, with the supercell's 96 sites and one k-point. A closed shell's quasiparticle gives the level with the atoms held, and our own code corrects that for the cell's size, taking its charge as a point. VASP's energy of the relaxation that follows is added where an electron leaves, and subtracted where one arrives. A level that takes several electrons at once is the mean of its steps. These levels weren't converged in the cell's size or checked against measurements, and a d or f level can depend strongly on the functional from which G₀W₀ starts.", "host's_gap_eV": 6.45, "levels": {"(+4/+3)": {"r²SCAN's_level_as_percent_of_HSE06's_gap": 45, "G₀W₀'s_level_above_its_valence_band_eV": 2.77, "as_percent_of_its_gap": 43, "steps": [{"from_charge": 4, "to_charge": 3, "G₀W₀'s_level_with_the_atoms_held_eV": 4.25, "r²SCAN's_relaxation_energy_in_the_first_supercell_eV": 1.14, "change_in_a_larger_supercell_eV": -0.34}]}, "(+1/0)": {"r²SCAN's_level_as_percent_of_HSE06's_gap": 73, "G₀W₀'s_level_above_its_valence_band_eV": 4.67, "as_percent_of_its_gap": 72, "steps": [{"from_charge": 0, "to_charge": 1, "G₀W₀'s_level_with_the_atoms_held_eV": 3.86, "r²SCAN's_relaxation_energy_in_the_first_supercell_eV": 0.81}]}, "(0/−2)": {"r²SCAN's_level_as_percent_of_HSE06's_gap": 88, "G₀W₀'s_level_above_its_valence_band_eV": 5.7, "as_percent_of_its_gap": 88, "steps": [{"from_charge": 0, "to_charge": -1, "G₀W₀'s_level_with_the_atoms_held_eV": 6.28, "r²SCAN's_relaxation_energy_in_the_first_supercell_eV": 0.39, "change_in_a_larger_supercell_eV": 0.01}, {"from_charge": -2, "to_charge": -1, "G₀W₀'s_level_with_the_atoms_held_eV": 4.82, "r²SCAN's_relaxation_energy_in_the_first_supercell_eV": 0.64, "change_in_a_larger_supercell_eV": 0.04}]}}}}, "HSE06": {"method": {"name": "HSE06 supercell at one k-point, with the atoms relaxed from where r²SCAN left them after a search in PBEsol, and corrected for its size, with r²SCAN's changes of energy in a larger supercell of 192 atoms", "program": "Our DFT code, after the semilocal runs in VASP 6.6.1, with our own scripts for the search, the relaxations and the size correction", "known_error": "As it's run here, against 9 measured levels of interstitials (all in Si or Ge), this method was 0.13 eV off on average, or 12% of the gap (28% at worst), where guessing mid-gap is 26% off. Any that it didn't find in the gap (2) count as at its edge. That missed our pass mark, since it lacked over a fifth of the levels. It gave no value for 1 more. The tests of the method as it's run here weren't blind: the calculation, and our rules for which values count, were refined after results on those cases had been seen, though nothing was fitted to them."}, "values": {"host_band_gap_eV": 6.09, "stable_charges": [4, 3, 2, 1, 0, -2], "transition_levels": [{"charges": "+4/+3", "above_valence_band_eV": 2.65, "below_conduction_band_eV": 3.45}, {"charges": "+3/+2", "above_valence_band_eV": 3.32, "below_conduction_band_eV": 2.77}, {"charges": "+2/+1", "above_valence_band_eV": 4.37, "below_conduction_band_eV": 1.72}, {"charges": "+1/0", "above_valence_band_eV": 4.66, "below_conduction_band_eV": 1.43}, {"charges": "0/-2", "above_valence_band_eV": 5.55, "below_conduction_band_eV": 0.54}]}}, "DD-RSH-CAM": {"method": {"name": "DD-RSH-CAM supercell at one k-point, with the atoms relaxed from where r²SCAN left them after a search in PBEsol, and corrected for its size, with r²SCAN's changes of energy in a larger supercell of 192 atoms", "program": "Our DFT code, after the semilocal runs in VASP 6.6.1, with our own scripts for the search, the relaxations and the size correction", "known_error": "As it's run here, against 9 measured levels of interstitials (all in Si or Ge), this method was 0.23 eV off on average, or 20% of the gap (54% at worst), and mostly too high, where guessing mid-gap is 26% off. Any that it didn't find in the gap (2) count as at its edge. That missed our pass mark, since it lacked over a fifth of the levels. It gave no value for 1 more. The tests of the method as it's run here weren't blind: the calculation, and our rules for which values count, were refined after results on those cases had been seen, though nothing was fitted to them."}, "values": {"host_band_gap_eV": 7.12, "stable_charges": [4, 3, 2, 1, 0, -2], "transition_levels": [{"charges": "+4/+3", "above_valence_band_eV": 3.19, "below_conduction_band_eV": 3.93}, {"charges": "+3/+2", "above_valence_band_eV": 4.14, "below_conduction_band_eV": 2.98}, {"charges": "+2/+1", "above_valence_band_eV": 5.27, "below_conduction_band_eV": 1.85}, {"charges": "+1/0", "above_valence_band_eV": 5.5, "below_conduction_band_eV": 1.63}, {"charges": "0/-2", "above_valence_band_eV": 6.32, "below_conduction_band_eV": 0.81}], "capture_of_a_carrier": {"charge_before": 4, "captures": "electron", "zero_phonon_line_eV": 3.93, "relaxation_energy_eV": 1.23, "mean_phonon_energy_meV": 74, "huang_rhys_factor": 16.5, "classical_barrier_to_nonradiative_capture_eV": 1.49, "emission_peak_if_radiative_eV": 2.7, "emission_width_at_300_K_eV": 0.75}}}}, "formation_energy_from_the_elements_in_mid_gap": {"about": "The guest comes from its element at 0 K, and any atom that it replaces returns to its own, so no compound limits their chemical potentials. The Fermi level is in the middle of HSE06's gap, and each method has its own lowest charge there. The elements have r²SCAN's structures and magnetic orders in each method, but for weak moments and moves worth under 0.05 eV, and any change that r²SCAN found in a larger supercell is added in each. Unless it's noted otherwise, the r²SCAN and rev-vdW-DF2 values are VASP's, shifted by our DFT code's difference from it on single points in r²SCAN. The HSE06 value comes from the same code and supercells as its levels, with no dispersion forces. The rev-vdW-DF2 value comes from single points in VASP on r²SCAN's structures and spins, at each charge within 0.5 eV of the lowest in r²SCAN. HSE06's and rev-vdW-DF2's formation energies haven't been checked against measurements. HSE06's value rests on elemental Ti, and a hybrid is poorly suited to a metal with partly filled d bands.", "r²SCAN": {"program": "VASP, shifted towards our DFT code", "charge": 3, "energy_eV": 1.8}, "HSE06": {"program": "our DFT code", "charge": 3, "energy_eV": 1.39, "by_charge_with_fermi_level_at_valence_band_top_eV": {"+4": -10.4, "+3": -7.75, "+2": -4.43, "+1": -0.06, "0": 4.6, "−2": 15.71}}, "rev-vdW-DF2": {"program": "VASP, shifted towards our DFT code", "charge": 3, "energy_eV": 2.45}, "agreement": {"on_the_sign": "they agree", "spread_eV": 1.06, "spread_as_percent_of_the_mean_size": 56}}, "explaining_quantities": {"about": "These are for the first supercell, and the charges that came out stable, except those whose energy is only an estimate. Each functional relaxes from the last one's structure, and stops once it's predicted to gain under 8 meV more (16 in r²SCAN, after its first step), so distances may be a few hundredths of an Å off its own minimum, or still the last one's. One k-point can split bonds that should be equal, by as much as 6% for a soft centre in a narrow gap, and so a splitting of that size doesn't show a real distortion. A guest's move off its site may be false too. Orbitals are Kohn–Sham ones at the supercell's one k-point, which misses the band edges, and count from that functional's own valence-band top with no correction for the cell's charge, so they aren't transition levels. The nearest atoms needn't all be bonded.", "host_band_edges_on_r²SCAN's_structure_with_the_mean_potentials_aligned": {"r²SCAN": {"valence_band_top_eV": 0.0, "conduction_band_bottom_eV": 4.9}, "HSE06": {"valence_band_top_eV": -0.73, "conduction_band_bottom_eV": 5.36}}, "host_static_permittivity_in_r²SCAN_principal_values": [19.2, 22.0, 23.7], "r²SCAN": {"moments_and_shares": "within VASP's atomic spheres", "by_charge": {"+4": {"nearest_atoms_Å": {"O": [1.88, 1.9, 1.92, 1.93, 1.96, 1.99]}, "largest_move_of_a_host_atom_Å": 0.89, "the_cell's_moment_μB": 0, "highest_filled_orbital": {"eV": -0.09, "percent_on_the_guest": 0}, "lowest_empty_orbital": {"eV": 3.26, "percent_on_the_guest": 72}}, "+3": {"nearest_atoms_Å": {"O": [1.93, 1.97, 1.98, 1.99, 2.02, 2.03]}, "largest_move_of_a_host_atom_Å": 0.81, "the_cell's_moment_μB": 1, "moment_on_the_guest_μB": 0.69, "highest_filled_orbital": {"eV": 2.44, "percent_on_the_guest": 66}, "lowest_empty_orbital": {"eV": 3.62, "percent_on_the_guest": 70}}, "+2": {"nearest_atoms_Å": {"O": [1.95, 2.02, 2.02, 2.04, 2.14, 2.15]}, "largest_move_of_a_host_atom_Å": 0.44, "the_cell's_moment_μB": 2, "moment_on_the_guest_μB": 1.28, "highest_filled_orbital": {"eV": 2.66, "percent_on_the_guest": 65}, "lowest_empty_orbital": {"eV": 4.01, "percent_on_the_guest": 42}}, "+1": {"nearest_atoms_Å": {"O": [1.97, 2.07, 2.07, 2.09, 2.21, 2.23]}, "largest_move_of_a_host_atom_Å": 0.34, "the_cell's_moment_μB": 1, "moment_on_the_guest_μB": 0.67, "highest_filled_orbital": {"eV": 3.35, "percent_on_the_guest": 50}, "lowest_empty_orbital": {"eV": 4.19, "percent_on_the_guest": 44}}, "0": {"nearest_atoms_Å": {"O": [2.04, 2.1, 2.13, 2.21, 2.24, 2.33, 2.43]}, "largest_move_of_a_host_atom_Å": 0.56, "the_cell's_moment_μB": 0, "highest_filled_orbital": {"eV": 3.34, "percent_on_the_guest": 51}, "lowest_empty_orbital": {"eV": 4.86, "percent_on_the_guest": 10}}, "-2": {"nearest_atoms_Å": {"O": [2.05, 2.06, 2.16, 2.19, 2.22, 2.41]}, "largest_move_of_a_host_atom_Å": 0.7, "the_cell's_moment_μB": 0, "highest_filled_orbital": {"eV": 3.88, "percent_on_the_guest": 41}, "lowest_empty_orbital": {"eV": 4.95, "percent_on_the_guest": 2}}}}, "HSE06": {"moments_and_shares": "Hirshfeld's and Voronoi's, in our DFT code", "by_charge": {"+4": {"nearest_atoms_Å": {"O": [1.86, 1.88, 1.9, 1.91, 1.94, 1.97]}, "largest_move_of_a_host_atom_Å": 0.91, "the_cell's_moment_μB": 0, "highest_filled_orbital": {"eV": -0.08, "percent_on_the_guest": 0}, "lowest_empty_orbital": {"eV": 4.63, "percent_on_the_guest": 56}}, "+3": {"nearest_atoms_Å": {"O": [1.92, 1.95, 1.96, 1.98, 2.01, 2.01]}, "largest_move_of_a_host_atom_Å": 0.81, "the_cell's_moment_μB": 1, "moment_on_the_guest_μB": 0.68, "highest_filled_orbital": {"eV": 2.5, "percent_on_the_guest": 60}, "lowest_empty_orbital": {"eV": 5.13, "percent_on_the_guest": 49}}, "+2": {"nearest_atoms_Å": {"O": [1.93, 2.01, 2.02, 2.03, 2.13, 2.15]}, "largest_move_of_a_host_atom_Å": 0.44, "the_cell's_moment_μB": 2, "moment_on_the_guest_μB": 1.23, "highest_filled_orbital": {"eV": 2.89, "percent_on_the_guest": 60}, "lowest_empty_orbital": {"eV": 5.32, "percent_on_the_guest": 28}}, "+1": {"nearest_atoms_Å": {"O": [1.96, 2.06, 2.06, 2.09, 2.2, 2.24]}, "largest_move_of_a_host_atom_Å": 0.35, "the_cell's_moment_μB": 1, "moment_on_the_guest_μB": 0.63, "highest_filled_orbital": {"eV": 3.84, "percent_on_the_guest": 44}, "lowest_empty_orbital": {"eV": 5.56, "percent_on_the_guest": 29}}, "0": {"nearest_atoms_Å": {"O": [2.04, 2.09, 2.13, 2.2, 2.24, 2.32, 2.41]}, "largest_move_of_a_host_atom_Å": 0.57, "the_cell's_moment_μB": 0, "highest_filled_orbital": {"eV": 3.91, "percent_on_the_guest": 46}, "lowest_empty_orbital": {"eV": 6.06, "percent_on_the_guest": 3}}, "-2": {"nearest_atoms_Å": {"O": [2.04, 2.05, 2.15, 2.17, 2.21, 2.42]}, "largest_move_of_a_host_atom_Å": 0.7, "the_cell's_moment_μB": 0, "highest_filled_orbital": {"eV": 4.45, "percent_on_the_guest": 38}, "lowest_empty_orbital": {"eV": 6.12, "percent_on_the_guest": 2}}}}, "DD-RSH-CAM": {"moments_and_shares": "Hirshfeld's and Voronoi's, in our DFT code", "by_charge": {"+4": {"nearest_atoms_Å": {"O": [1.87, 1.88, 1.9, 1.91, 1.94, 1.96]}, "largest_move_of_a_host_atom_Å": 0.9, "the_cell's_moment_μB": 0, "highest_filled_orbital": {"eV": -0.1, "percent_on_the_guest": 0}, "lowest_empty_orbital": {"eV": 5.77, "percent_on_the_guest": 54}}, "+3": {"nearest_atoms_Å": {"O": [1.92, 1.95, 1.95, 1.98, 2.01, 2.01]}, "largest_move_of_a_host_atom_Å": 0.8, "the_cell's_moment_μB": 1, "moment_on_the_guest_μB": 0.71, "highest_filled_orbital": {"eV": 2.37, "percent_on_the_guest": 62}, "lowest_empty_orbital": {"eV": 6.39, "percent_on_the_guest": 40}}, "+2": {"nearest_atoms_Å": {"O": [1.93, 2.01, 2.02, 2.03, 2.13, 2.14]}, "largest_move_of_a_host_atom_Å": 0.45, "the_cell's_moment_μB": 2, "moment_on_the_guest_μB": 1.28, "highest_filled_orbital": {"eV": 2.96, "percent_on_the_guest": 62}, "lowest_empty_orbital": {"eV": 6.49, "percent_on_the_guest": 22}}, "+1": {"nearest_atoms_Å": {"O": [1.96, 2.06, 2.06, 2.09, 2.2, 2.22]}, "largest_move_of_a_host_atom_Å": 0.33, "the_cell's_moment_μB": 1, "moment_on_the_guest_μB": 0.68, "highest_filled_orbital": {"eV": 4.31, "percent_on_the_guest": 43}, "lowest_empty_orbital": {"eV": 6.71, "percent_on_the_guest": 24}}, "0": {"nearest_atoms_Å": {"O": [2.03, 2.09, 2.13, 2.2, 2.23, 2.32, 2.41]}, "largest_move_of_a_host_atom_Å": 0.55, "the_cell's_moment_μB": 0, "highest_filled_orbital": {"eV": 4.27, "percent_on_the_guest": 46}, "lowest_empty_orbital": {"eV": 7.09, "percent_on_the_guest": 2}}, "-2": {"nearest_atoms_Å": {"O": [2.04, 2.05, 2.15, 2.17, 2.2, 2.43]}, "largest_move_of_a_host_atom_Å": 0.68, "the_cell's_moment_μB": 0, "highest_filled_orbital": {"eV": 4.82, "percent_on_the_guest": 38}, "lowest_empty_orbital": {"eV": 7.15, "percent_on_the_guest": 2}}}}}, "structure": {"host": {"relaxed_in": "r²SCAN", "relaxed_by": "our DFT code", "cell": {"a": 5.246, "b": 5.03, "c": 5.059}, "sites": [["Hf", "4a", 0.0325, 0.2329, 0], ["O", "4a", 0.1329, 0.4299, 0.3604], ["O", "4a", 0.2322, 0.9611, 0.75]], "starting_structure": "a calculated one from the Materials Project"}, "defect_in_r²SCAN": {"supercell_vectors_Å": [[10.492, 0.0, 0.0], [5.246, -10.06, 0.0], [5.246, 0.0, -10.118]], "the_16_nearest_atoms_from_the_guest_by_charge_Å": {"+4": [["O", -1.19, 1.24, -0.76], ["O", -0.15, -1.24, -1.43], ["O", -1.15, -1.22, 0.93], ["O", 1.44, 0.89, -0.92], ["O", 1.38, -1.04, 0.92], ["O", 0.12, 1.36, 1.44], ["Hf", -2.75, -0.15, 0.09], ["Hf", 0.78, 2.74, -0.13], ["Hf", 0.71, -2.77, -0.12], ["Hf", 1.05, 0.06, 2.76], ["Hf", 1.13, -0.24, -2.82], ["O", 2.32, -1.54, -1.41], ["Hf", 3.24, -0.18, -0.09], ["O", 2.73, 0.88, 1.73], ["O", -2.65, 0.91, 1.84], ["O", 0.12, 1.45, -3.38]], "+3": [["O", 0.25, -1.22, -1.47], ["O", -1.43, 0.91, -0.99], ["O", -0.08, 1.36, 1.44], ["O", -1.39, -1.1, 0.91], ["O", 1.15, -1.38, 0.93], ["O", 1.18, 1.43, -0.82], ["Hf", 2.59, -0.16, -0.01], ["Hf", -0.67, 2.72, -0.23], ["Hf", -0.6, -2.75, -0.12], ["Hf", -1.02, 0.03, 2.73], ["Hf", -1.08, -0.24, -2.84], ["O", -2.27, -1.52, -1.46], ["Hf", -3.2, -0.18, -0.14], ["O", 2.65, 0.89, 1.76], ["O", -2.7, 0.86, 1.7], ["O", -0.09, 1.45, -3.44]], "+2": [["O", -1.32, 0.91, -1.11], ["O", 1.16, -1.38, 0.91], ["O", 0.13, 1.4, 1.46], ["O", 0.59, -1.21, -1.53], ["O", 1.32, 1.41, -0.93], ["O", -1.44, -1.33, 0.89], ["Hf", 2.56, -0.25, -0.23], ["Hf", -0.81, -0.15, 2.53], ["Hf", -0.39, 2.68, -0.32], ["Hf", -0.34, -2.74, -0.23], ["O", -1.99, -1.55, -1.55], ["Hf", -0.79, -0.26, -2.91], ["O", -2.49, 0.79, 1.59], ["Hf", -3.04, -0.23, -0.25], ["O", 2.85, 0.79, 1.55], ["O", 0.62, -1.27, 3.51]], "+1": [["O", -1.24, 0.98, -1.17], ["O", 0.8, -1.18, -1.49], ["O", 1.23, -1.33, 1.0], ["O", 0.28, 1.41, 1.52], ["O", 1.44, 1.4, -0.91], ["O", -1.4, -1.42, 1.01], ["Hf", 2.61, -0.24, -0.2], ["Hf", -0.63, -0.18, 2.55], ["Hf", -0.23, 2.62, -0.25], ["Hf", -0.16, -2.67, -0.17], ["O", -1.79, -1.49, -1.49], ["Hf", -2.9, -0.19, -0.2], ["O", -2.33, 0.81, 1.61], ["Hf", -0.62, -0.23, -2.88], ["O", 2.98, 0.8, 1.59], ["O", 0.33, 1.44, -3.52]], "0": [["O", -1.15, 1.2, -1.18], ["O", 1.07, -1.17, -1.37], ["O", 1.31, -1.2, 1.18], ["O", 0.52, 1.48, 1.55], ["O", -1.28, -1.43, 1.16], ["O", 1.58, 1.45, -0.92], ["O", -1.51, -1.35, -1.34], ["Hf", -0.33, -0.16, 2.58], ["Hf", 0.05, -2.62, -0.06], ["Hf", -0.05, 2.68, -0.16], ["Hf", -2.69, -0.08, -0.1], ["Hf", 2.7, -0.19, -0.12], ["Hf", -0.36, -0.1, -2.73], ["O", -2.06, 0.91, 1.65], ["O", 3.18, 0.87, 1.65], ["O", 0.57, 1.53, -3.48]], "-2": [["O", 1.3, 1.16, -1.09], ["O", -0.99, -1.3, -1.24], ["O", -1.07, -1.33, 1.32], ["O", -1.56, 1.39, -0.67], ["O", -0.32, 1.35, 1.74], ["O", 1.58, -1.45, -1.09], ["Hf", 0.21, 2.57, 0.04], ["Hf", -2.59, -0.34, 0.09], ["Hf", 0.53, -0.23, -2.58], ["Hf", 0.64, -0.38, 2.58], ["Hf", 0.16, -2.68, 0.14], ["Hf", 2.75, -0.24, 0.24], ["O", 1.69, -1.95, 1.47], ["O", 2.39, 0.66, 2.07], ["O", -0.44, 1.4, -3.25], ["O", -2.98, 0.67, 1.89]]}}}, "notes": {"on all the methods": ["Charges from +4 to −2 were calculated, in a supercell of 96 atoms whose images lie 10.5 Å apart. There, at one mean-value k-point, away from Γ, VASP relaxed 99 defect structures with PBEsol, and then, with r²SCAN, the best at each charge that the defect held. A relaxation stops, often at its first step in the second functional, once it is predicted to gain under 4 meV more in the first or 8 meV in the second (16 after its first step), and that gain is counted. One that runs out of steps may have up to 50 meV left. The size correction (after Kumagai and Oba) uses a static permittivity of 19 to 24 by axis. Of the structures in PBEsol, 52 began from random places, at charges of +4, +3, +2, +1, 0, −1 and −2. Where PBEsol left other forms near the best there, the lowest few were relaxed in r²SCAN too. Last, nine in PBEsol began from the best structure of a nearby charge. That stage found no clearly lower state that is counted. Since the first supercell's size can decide between close structures, one more of them, at a charge of −2, was relaxed in r²SCAN in a larger one too. No clearly lower state came of that.", "Only its likeliest places and some random ones were calculated, so a lower one may have been missed.", "A guest that takes a host atom's site, and leaves that atom between the others, can count as this defect too, but the search often misses such forms. The values aren't compared with those of the two as separate defects, which may cost less.", "Only the nearest neighbours are listed, so longer bonds may be left out.", "Every value leaves out spin–orbit coupling, which in r²SCAN narrows the host's gap by 0.05 eV (1%).", "The host was relaxed with its symmetry kept. On a coarser k-mesh that both codes took, VASP's gap with the supercell's PAW files differs from our DFT code's in HSE06 by −0.092 eV (−1.5%), and in DD-RSH-CAM by −0.169 eV (−2.4%). The conduction-band bottom is set by our DFT code's gap, so depths below it from VASP's cells would change by as much against VASP's own.", "DD-RSH-CAM's share of exact exchange comes from the electronic permittivity in r²SCAN, and wasn't made self-consistent. Fitted to the screening in the random-phase approximation on r²SCAN's bands, its inverse range is 1.53 Å⁻¹.", "The search can still miss a lower structure. In 91 settled defects of a random sample, twelve further random starting structures at each charge that they held lowered the least energy at some Fermi level by over 0.1 eV in 11, in r²SCAN's first supercell. The median of those falls was 0.4 eV (17% of the gap), and the largest 1.9 eV. Counting unstable charges too, 27 of 424 states fell by over 0.1 eV. This record's values include no such further random structures.", "To scale any error here, 0.1 eV is 1.6% of this crystal's gap in HSE06. The tests and other runs of ours that the methods' notes cite mostly used earlier builds of the programs."], "on r²SCAN": ["Aligned by the mean electrostatic potential, HSE06's valence-band top lies 0.73 eV below r²SCAN's, and its conduction-band bottom 0.46 eV above r²SCAN's, whose gap is 4.90 eV with the supercell's settings. Unless it is said below, a deep level stays put while those edges move, so its depth changes by that edge's shift.", "With r²SCAN, VASP also relaxed the states that are stable or nearly so in a larger supercell, of 192 atoms whose images lie 14.3 Å apart, and corrected them likewise. That changed their energies by +0.74 eV at +4, +0.41 eV at +3, +0.09 eV at +2, 0.00 eV at +1, 0.00 eV at 0, +0.01 eV at −1 and +0.05 eV at −2. The results include those changes, while the structures are the first cell's. Any other charge takes the change of the nearest one that was repeated. Counting from the valence-band top, the first cell alone gave (+4/+3) at 3.05 eV; (+3/+2) at 3.60 eV; (+2/+1) at 4.30 eV; (+1/0) at 4.43 eV; (0/−2) at 5.35 eV. A still larger cell might move (+4/+3), (+3/+2) and the formation energy by up to as much again, either way.", "The level (0/−2) takes more than one electron at once (negative U), and there the charge −1 lies 0.13 eV higher.", "At a charge of +4, it has 6 O at 1.88 to 1.99 Å, and 3 O atoms have moved 0.7 to 0.9 Å off their sites. At a charge of +3, with one unpaired electron and 72% of the atoms' spin on one Ti, it has 6 O at 1.93 to 2.03 Å, and 3 O atoms have moved 0.6 to 0.8 Å off their sites. At a charge of +2, with two unpaired electrons and 70% of the atoms' spin on one Ti, it has 6 O at 1.95 to 2.15 Å. At a charge of +1, with one unpaired electron and 65% of the atoms' spin on one Ti, it has 6 O at 1.97 to 2.23 Å. At a charge of 0, it has 7 O at 2.04 to 2.43 Å.", "From its element at 0 K, whatever else that would form, it costs 0.22 eV less.", "At a charge of +2 the defect can capture a hole from the valence-band top, which frees 3.29 eV. The atoms then move, by 8.5 amu^½ Å in mass-weighted distance, and give 1.01 eV to phonons, so the emission peaks at 2.28 eV. That relaxation includes its change of −0.28 eV from the first supercell to the larger one in r²SCAN, since that cell changed the two charges' energies unequally. Of the first supercell's 1.29 eV, 0.48 eV is the correction for the cell's size, mostly for the ions' polarisation beyond it. The motion and its forces are only those within the cell. By the forces that set off that motion, the phonons' mean energy is 56 meV. That makes the band 0.56 eV wide at half its height in the cold, and 0.63 eV at 300 K. The two states' parabolas cross 1.3 eV up, which is the classical barrier to capture without light. Any error in HSE06's gap passes into these energies. Stiff modes rule the phonons' mean energy, and far softer ones the atoms' motion, so that Huang–Rhys factor can't be trusted. This isn't the light of a transition within Ti's own d or f shells, which wasn't calculated. The hole is taken from its band's edge, though by this method it first traps itself in this crystal, by 0.57 eV, which would lower the zero-phonon line by as much. In our tests of an earlier version of this method in GaN, emission peaks were 0.15 to 0.9 eV too low, or 4 to 26% of its gap.", "Where Ti has a partly filled d or f shell, its levels are less sure, since r²SCAN misplaces such a shell.", "O₂ is taken as no richer than at 1000 K and 1 bar, and all else is at 0 K. With the Fermi level less than 2.45 eV above the valence-band top its energy is below zero, so it would form until it had pushed the Fermi level back.", "The size correction reaches 1.5 eV in the first supercell, so the energy at a charge of +4 is less sure. The charge +1 is stable by only 0.11 eV, which is within this method's error, so it may not be stable at all. Its structure at a charge of −2 isn't described here, and may differ by bonds that are broken or made. HSE06 often makes so wide a gap too narrow, by a few tenths of an eV or, in the widest, by over 2 eV, so levels may lie further from one edge or both than is given, and one just inside the true gap may be missed. The edges' error also passes into the formation energies of charged states, and of those with a shallow or localised carrier.", "The chemical potentials rest on energies at 0 K in r²SCAN, by our DFT code, of the elements, the host and any competing phases, each relaxed within its symmetry and searched for lower magnetic states in small cells. Those phases were picked from lists of known and predicted crystals by earlier calculations and learned potentials' estimates, so one may have been missed. Unmeasured cells that seem to be only the host with a little of the guest weren't counted.", "The potentials depend on a compound of which our lists have no measured structure. If it isn't really so stable, the defect would usually cost less."], "on HSE06": ["Our DFT code then relaxed the perfect cell and eight of the defect's structures in HSE06, on the same lattice. The perfect cell's atoms moved by up to 0.01 Å, which gained 0.01 eV, and the defect's structures were given the same moves beforehand. The valence-band top and the gap of 6.09 eV are HSE06's by our DFT code for the crystal's own cell, whose atoms were relaxed likewise, but on a k-mesh and with its symmetry kept. That widened the gap by 0.01 eV.", "At each structure's end our DFT code searched for a lower electronic state, with the net spin free. The atoms were held in that search, so it can miss a state that is lower only once they have moved. For the states that count it found none more than 0.03 eV lower.", "With r²SCAN, VASP also relaxed the states that are stable or nearly so in a larger supercell, of 192 atoms whose images lie 14.3 Å apart, and corrected them likewise. That changed their energies by +0.74 eV at +4, +0.41 eV at +3, +0.09 eV at +2, 0.00 eV at +1, 0.00 eV at 0, +0.01 eV at −1 and +0.05 eV at −2. HSE06 wasn't run in that cell, and its energies at those charges are given the same changes. A still larger cell might move a level by up to as much again, either way. Any other charge takes the change of the nearest one that was repeated.", "It takes more than one electron at once (negative U), and there the charge −1 lies 0.25 eV higher.", "Counting from the valence-band top, the study from r²SCAN's energies, in HSE06's gap of 6.08 eV on r²SCAN's structure, has (+4/+3) at 2.71 eV; (+3/+2) at 3.29 eV; (+2/+1) at 4.21 eV; (+1/0) at 4.43 eV; (0/−2) at 5.38 eV.", "At a charge of +4, it has 6 O at 1.86 to 1.97 Å, and 3 O atoms have moved 0.7 to 0.9 Å off their sites. At a charge of +3, with one unpaired electron and 68% of the atoms' spin on one Ti, it has 6 O at 1.92 to 2.01 Å, and 3 O atoms have moved 0.6 to 0.8 Å off their sites. At a charge of +2, with two unpaired electrons and 61% of the atoms' spin on one Ti, it has 6 O at 1.93 to 2.15 Å. At a charge of +1, with one unpaired electron and 60% of the atoms' spin on one Ti, it has 6 O at 1.96 to 2.24 Å. At a charge of 0, it has 7 O at 2.04 to 2.41 Å.", "The defect's own relaxation in HSE06 gained 0.04 eV at +4, 0.04 eV at +3, 0.02 eV at +2, 0.02 eV at +1, 0.02 eV at 0, 0.02 eV at −1 and 0.03 eV at −2.", "That relaxation includes its change of −0.28 eV from the first supercell to the larger one in r²SCAN, since that cell changed the two charges' energies unequally. Of the first supercell's 1.24 eV, 0.50 eV is the correction for the cell's size, mostly for the ions' polarisation beyond it. The motion and its forces are only those within the cell. By the forces that set off that motion, the phonons' mean energy is 62 meV. That makes the band 0.57 eV wide at half its height in the cold, and 0.63 eV at 300 K. The two states' parabolas cross 1.5 eV up, which is the classical barrier to capture without light. Any error in HSE06's gap passes into these energies. Stiff modes rule the phonons' mean energy, and far softer ones the atoms' motion, so that Huang–Rhys factor can't be trusted. This isn't the light of a transition within Ti's own d or f shells, which wasn't calculated. This hybrid's light, as it's calculated here, wasn't checked against measurement.", "Where Ti has a partly filled d or f shell, its levels are less sure, since its starting structures and spins come from semilocal functionals, and a hybrid too can misplace such a shell.", "HSE06 often makes so wide a gap too narrow, by a few tenths of an eV or, in the widest, by over 2 eV, so levels may lie further from one edge or both than is given, and one just inside the true gap may be missed."], "on DD-RSH-CAM": ["Our DFT code then relaxed the perfect cell and eight of the defect's structures in DD-RSH-CAM, on the same lattice. The perfect cell's atoms moved by up to 0.01 Å, which gained 0.03 eV, and the defect's structures were given the same moves beforehand. The valence-band top and the gap of 7.12 eV are DD-RSH-CAM's by our DFT code for the crystal's own cell, whose atoms were relaxed likewise, but on a k-mesh and with its symmetry kept. That widened the gap by 0.03 eV. DD-RSH-CAM's share of exact exchange falls from 100% at short range to 21% at long range, which is the inverse of the crystal's electronic permittivity, and is half way between at 0.3 Å. Where a band edge is made of d levels whose shell isn't full, DD-RSH-CAM's gap can be far too wide: by 1 to 3 eV in the monoxides from MnO to NiO (Liu et al., 2020, J. Phys.: Condens. Matter 32, 015502). In our tests it is 0.7 eV too wide in TiO₂, whose shell is empty, and in LiCoO₂, whose cobalt has no moment, it is 6.5 eV where HSE06 gives 4.2.", "At each structure's end our DFT code searched for a lower electronic state, with the net spin free. The atoms were held in that search, so it can miss a state that is lower only once they have moved. For the states that count it found none more than 0.03 eV lower.", "With r²SCAN, VASP also relaxed the states that are stable or nearly so in a larger supercell, of 192 atoms whose images lie 14.3 Å apart, and corrected them likewise. That changed their energies by +0.74 eV at +4, +0.41 eV at +3, +0.09 eV at +2, 0.00 eV at +1, 0.00 eV at 0, +0.01 eV at −1 and +0.05 eV at −2. DD-RSH-CAM wasn't run in that cell, and its energies at those charges are given the same changes. A still larger cell might move a level by up to as much again, either way. Any other charge takes the change of the nearest one that was repeated.", "As the Fermi level rises through the gap, the defect's charge goes from +4 to +3, then +2, then +1, then 0, then −2. (+4/+3) lies 3.19 eV above the valence-band top and 3.93 eV below the conduction-band bottom. (+3/+2) lies 4.14 eV above the valence-band top and 2.98 eV below the conduction-band bottom. (+2/+1) lies 5.27 eV above the valence-band top and 1.85 eV below the conduction-band bottom. (+1/0) lies 5.50 eV above the valence-band top and 1.63 eV below the conduction-band bottom. (0/−2) lies 6.32 eV above the valence-band top and 0.81 eV below the conduction-band bottom. It takes more than one electron at once (negative U), and there the charge −1 lies 0.28 eV higher.", "Counting from the valence-band top, the study from r²SCAN's energies, in HSE06's gap of 6.1 eV, has (+4/+3) at 2.71 eV; (+3/+2) at 3.29 eV; (+2/+1) at 4.21 eV; (+1/0) at 4.43 eV; (0/−2) at 5.38 eV. That puts (+4/+3) 3.37 eV, (+3/+2) 2.80 eV, (+2/+1) 1.87 eV, (+1/0) 1.65 eV and (0/−2) 0.70 eV below HSE06's conduction-band bottom.", "At a charge of +4, it has 6 O at 1.87 to 1.96 Å, and 3 O atoms have moved 0.7 to 0.9 Å off their sites. At a charge of +3, with one unpaired electron and 72% of the atoms' spin on one Ti, it has 6 O at 1.92 to 2.01 Å, and 3 O atoms have moved 0.6 to 0.8 Å off their sites. At a charge of +2, with two unpaired electrons and 64% of the atoms' spin on one Ti, it has 6 O at 1.93 to 2.14 Å. At a charge of +1, with one unpaired electron and 63% of the atoms' spin on one Ti, it has 6 O at 1.96 to 2.22 Å. At a charge of 0, it has 7 O at 2.03 to 2.41 Å.", "The defect's own relaxation in DD-RSH-CAM gained 0.07 eV at +4, 0.05 eV at +3, 0.03 eV at +2, 0.02 eV at +1, 0.01 eV at 0, 0.02 eV at −1 and 0.04 eV at −2.", "At a charge of +4 the defect can capture an electron from the conduction-band bottom, which frees 3.93 eV. The atoms then move, by 4.1 amu^½ Å in mass-weighted distance, and give 1.23 eV to phonons, so the emission peaks at 2.70 eV. Of that relaxation, 0.30 eV is the correction for the cell's size, mostly for the ions' polarisation beyond it. The motion and its forces are only those within the cell. By the forces that set off that motion, the phonons' mean energy is 74 meV, and so the Huang–Rhys factor is 16. That makes the band 0.71 eV wide at half its height in the cold, and 0.75 eV at 300 K. The two states' parabolas cross 1.5 eV up, which is the classical barrier to capture without light. Any error in DD-RSH-CAM's gap passes into these energies. Stiff modes rule the phonons' mean energy, so the Huang–Rhys factor is a lower bound. This isn't the light of a transition within Ti's own d or f shells, which wasn't calculated. This hybrid's light, as it's calculated here, wasn't checked against measurement.", "Where Ti has a partly filled d or f shell, its levels are less sure, since its starting structures and spins come from semilocal functionals, and a hybrid too can misplace such a shell.", "The charge +1 is stable by only 0.12 eV, which is within this method's error, so it may not be stable at all."]}, "run_times": ["HSE06 single point, with a search for lower states, in our DFT code, 2 runs (96 to 97 atoms): 877 to 2,119 s each on 8 vCPUs (AMD EPYC).", "HSE06 relaxation, with a search for lower states, in our DFT code, 9 runs (96 to 97 atoms): 593 to 7,443 s each on 8 vCPUs (AMD EPYC, Intel Xeon).", "HSE06 band edges of the host in our DFT code (12 atoms): 23 s on 16 vCPUs (AMD EPYC).", "HSE06 relaxation of the host's own cell in our DFT code (12 atoms): 108 s on 8 vCPUs (Intel Xeon).", "HSE06 band edges of the host in our DFT code (12 atoms): 85 s on 8 vCPUs (Intel Xeon).", "DD-RSH-CAM single point, with a search for lower states, in our DFT code, 2 runs (96 to 97 atoms): 1,168 to 3,521 s each on 8 vCPUs (AMD EPYC).", "DD-RSH-CAM relaxation, with a search for lower states, in our DFT code, 10 runs (96 to 97 atoms): 1,048 to 10,995 s each on 8 vCPUs (AMD EPYC, Intel Xeon).", "DD-RSH-CAM band edges of the host in our DFT code (12 atoms): 36 s on 16 vCPUs (AMD EPYC).", "DD-RSH-CAM relaxation of the host's own cell in our DFT code (12 atoms): 129 s on 8 vCPUs (AMD EPYC).", "DD-RSH-CAM band edges of the host in our DFT code (12 atoms): 186 s on 8 vCPUs (Intel Xeon).", "HSE06 single point of a reference in our DFT code (2 atoms): 37 s on 8 vCPUs (AMD EPYC).", "r²SCAN single point, with a search for lower states, in our DFT code, 7 runs (96 to 97 atoms): 76 to 504 s each on 8 vCPUs (AMD EPYC, Intel Xeon).", "r²SCAN single point of a reference in our DFT code (2 atoms): 6 s on 8 vCPUs (AMD EPYC).", "G₀W₀ of the host in our DFT code (12 atoms): 14 s on 16 vCPUs (AMD EPYC).", "G₀W₀ of a doped supercell in our DFT code, 3 runs (97 atoms): 109 to 189 s each on 16 vCPUs (AMD EPYC)."]}